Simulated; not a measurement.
{"formula": "(C6H8N2)(C6Br2F4)", "space_group": "P-1", "property": "orbital make-up of the electronic states", "method": {"name": "r²SCAN+rVV10, with Löwdin's projections of the states", "program": "our DFT code", "known_error": "In our tests on 61 crystals, our DFT code and VASP agreed within 0.05 eV on a centre and 1 point on a share nine times in ten, but another choice of orbitals often changes a share by 10 to 60% of itself, and typically moves a centre by 0.1 eV, or by 0.3 for an early metal's d and 0.7 for a metal's p."}, "notes": ["Our DFT code projects the states on free atoms' orbitals, made orthogonal by Löwdin's method, and our own script averages over energy, so counts and shares are approximate.", "A shell's centre is the mean energy of the middle 80% of its filled states, over all its element's atoms, and its marks are the means around their 10% and 90% points. Its count includes its share of the bonds, so a formally empty shell has one too.", "Energies are from the valence-band top, and states are counted down to −12 eV. A shell may have gaps between its marks, so its centre is a mean and needn't be a level. Weight in a distant band can pull a mark far out, and the centre too.", "The shares of the highest filled and the lowest empty state are means over any states that are degenerate with them. Those within 0.3 eV can differ, since a flatter band nearby can outweigh that state.", "The rest of the states lies in shells that aren't named, such as most elements' outer s, or in no orbital, as between the atoms.", "These states are calculated without spin–orbit coupling, which would split Br 4p.", "The remaining notes are on the crystal's structure and ground state.", "In a crystal of molecules, the gap in r²SCAN+rVV10 was typically 35 to 45% narrower than by G₀W₀ in our tests."], "caution": "Some of these results are doubtful; see the notes after them.", "structure": {"cell": {"a": 4.682, "b": 6.52, "c": 10.866, "alpha": 83.39, "beta": 84.09, "gamma": 79.09}, "sites": [["C", "2i", 0.0977, 0.004, 0.3811], ["C", "2i", 0.1678, 0.1447, 0.4558], ["C", "2i", 0.2839, 0.6208, 0.933], ["C", "2i", 0.3502, 0.3047, 0.4061], ["C", "2i", 0.3876, 0.7024, 0.0284], ["C", "2i", 0.395, 0.4181, 0.903], ["H", "2i", 0.1776, 0.0062, 0.2837], ["H", "2i", 0.2177, 0.4624, 0.4019], ["H", "2i", 0.448, 0.2766, 0.3128], ["H", "2i", 0.5232, 0.3027, 0.4667], ["N", "2i", 0.0669, 0.138, 0.5756], ["Br", "2i", 0.2589, 0.3122, 0.7702], ["F", "2i", 0.0732, 0.7408, 0.8697], ["F", "2i", 0.2735, 0.8973, 0.054]], "relaxed_in": "r²SCAN+rVV10", "starting_structure": "a measured one from the Crystallography Open Database"}, "values": {"filled_shells": {"C 2p": {"electrons_per_atom": 2.6, "centre_eV": -5.16, "lower_mark_eV": -9.9, "upper_mark_eV": -0.7}, "H 1s": {"electrons_per_atom": 0.7, "centre_eV": -5.24, "lower_mark_eV": -10.9, "upper_mark_eV": -2.8}, "N 2p": {"electrons_per_atom": 3.6, "centre_eV": -3.69, "lower_mark_eV": -9.4, "upper_mark_eV": -0.4}, "Br 4p": {"electrons_per_atom": 4.9, "centre_eV": -2.32, "lower_mark_eV": -5.5, "upper_mark_eV": -0.9}, "F 2p": {"electrons_per_atom": 5.2, "centre_eV": -6.08, "lower_mark_eV": -9.3, "upper_mark_eV": -3.3}}, "shares_within_0.3_eV_of_the_valence_band_top_percent": {"C 2p": 42, "N 2p": 24, "Br 4p": 19, "F 2p": 6, "H 1s": 3, "the rest": 7}, "shares_within_0.3_eV_of_the_conduction_band_bottom_percent": {"N 2p": 52, "C 2p": 39, "H 1s": 3, "Br 4p": 1, "the rest": 5}, "shares_of_the_highest_filled_state_percent": {"C 2p": 34, "N 2p": 31, "Br 4p": 21, "H 1s": 2, "F 2p": 2, "the rest": 9}, "shares_of_the_lowest_empty_state_percent": {"N 2p": 51, "C 2p": 38, "H 1s": 3, "Br 4p": 1, "the rest": 6}}, "ground_state": {"method": "r²SCAN+rVV10", "program": "our DFT code", "energy_above_hull_meV_per_atom": 345, "magnetic_order": "none"}, "notes_on_the_results": {"notes": ["What a shell has below the lowest energy that is counted, as in the 2s bands of N, O and F, is left out, so its count can be short. That limit may run through a band here, so the marks and centres of H 1s may depend on it."]}, "run_times": {"this_property": ["Our DFT code, r²SCAN+rVV10 single point with density of states (28 atoms, 72 k-points, 648-point k-mesh for the density of states): 52 s on 16 vCPUs (AMD EPYC)."]}}